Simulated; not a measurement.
{"series": "Core levels of the products of the adsorption of the hydrides of group 16 on bare CoSi₂(111), ending in a Si–Co–Si trilayer", "what_changes": "the element", "about": "These values are gathered from the members' own records, and the series may have further members that aren't given here. A pair of members is compared in the methods that have both. The methods disagree on it if two put it in opposite orders, each by more than any stated margin, and it's otherwise too close to tell if one is within that margin. Signs are counted likewise. A percentage is null where the mean size is within the margin. Agreement between methods doesn't show that they're right.", "quantities": [{"quantity": "shift of the named atom's line from the free molecule's, in eV", "methods_and_checks": ["Plane-wave PAW DFT in VASP 6.6.1, as the difference of total energies with and without a core hole, corrected on a surface for the hole's periodic images. Each functional takes the same structure, which r²SCAN+rVV10 in our DFT code relaxed, mostly from a learned potential's proposal. Each element's binding energies are tied to one measured line, so the functionals' agreement on their size shows little, and it's their changes between members that test them. The runs have a frozen core, and on our test molecules r²SCAN's 2p shifts of Al, Si, P and S were on average 6 to 7% larger than all-electron PySCF's, by up to 0.6 eV, and some metals' were off by as large a share or more. A small shift whose initial- and final-state parts nearly cancel can be off by a larger one. A member with unlike atoms of an element gives the sort that its note names. Unless the quantity names an element, that atom can be of another element from one member to the next, as the one that binds comes first. Outside metals each face has its own zero, its vacuum level, so a change of binding energy between faces includes that of their potentials, and spectra wouldn't show it as it stands. Members can differ in their site and coverage, and their own records have the known errors."], "members": [{"member": "H2S", "note": "2p3/2 of S in SH, bonded to H, and to Si and Co of the surface; counted from free H2S's S bonded to 2 H; its sort is unchecked against measurements", "r²SCAN": -2.35, "RPBE": -2.55, "PBEsol": -2.37}, {"member": "H2Se", "note": "3d5/2 of Se in HSe, bonded to H, and to Si and Co of the surface; counted from free H2Se's Se bonded to 2 H; its sort is unchecked against measurements", "r²SCAN": -2.25, "RPBE": -2.4, "PBEsol": -2.26}], "agreement": {"margin": 0.1, "all methods": {"on_each_member's_sign": {"agree": 2, "disagree": 0}, "on_each_pair's_order": {"agree": 0, "disagree": 0, "too_close_to_tell": 1}}, "RPBE against r²SCAN": {"on_each_member's_sign": {"agree": 2, "disagree": 0}, "on_each_pair's_order": {"agree": 0, "disagree": 0, "too_close_to_tell": 1}, "mean_difference": -0.175, "mean_absolute_difference_as_percent_of_the_mean_size": 7.6, "mean_absolute_difference_in_changes_between_members_as_percent_of_their_mean_size": 50.0}, "PBEsol against r²SCAN": {"on_each_member's_sign": {"agree": 2, "disagree": 0}, "on_each_pair's_order": {"agree": 0, "disagree": 0, "too_close_to_tell": 1}, "mean_difference": -0.015, "mean_absolute_difference_as_percent_of_the_mean_size": 0.7, "mean_absolute_difference_in_changes_between_members_as_percent_of_their_mean_size": 10.0}}}, {"quantity": "shift from the substrate's own line, of a surface atom that the species has changed, in eV", "methods_and_checks": ["Plane-wave PAW DFT in VASP 6.6.1, as the difference of total energies with and without a core hole, corrected on a surface for the hole's periodic images. Each functional takes the same structure, which r²SCAN+rVV10 in our DFT code relaxed, mostly from a learned potential's proposal. Each element's binding energies are tied to one measured line, so the functionals' agreement on their size shows little, and it's their changes between members that test them. The runs have a frozen core, and on our test molecules r²SCAN's 2p shifts of Al, Si, P and S were on average 6 to 7% larger than all-electron PySCF's, by up to 0.6 eV, and some metals' were off by as large a share or more. A small shift whose initial- and final-state parts nearly cancel can be off by a larger one. A member with unlike atoms of an element gives the sort that its note names. Unless the quantity names an element, that atom can be of another element from one member to the next, as the one that binds comes first. Outside metals each face has its own zero, its vacuum level, so a change of binding energy between faces includes that of their potentials, and spectra wouldn't show it as it stands. Members can differ in their site and coverage, and their own records have the known errors."], "members": [{"member": "H2S", "note": "2p3/2 of surface Co bonded to 7 Si, and to S of the species; its sort is unchecked against measurements", "r²SCAN": -0.17, "RPBE": -0.18, "PBEsol": -0.17}, {"member": "H2Se", "note": "2p3/2 of surface Co bonded to 7 Si, and to Se of the species; its sort is unchecked against measurements", "r²SCAN": -0.2, "RPBE": -0.21, "PBEsol": -0.19}], "agreement": {"margin": 0.1, "all methods": {"on_each_member's_sign": {"agree": 2, "disagree": 0}, "on_each_pair's_order": {"agree": 0, "disagree": 0, "too_close_to_tell": 1}}, "RPBE against r²SCAN": {"on_each_member's_sign": {"agree": 2, "disagree": 0}, "on_each_pair's_order": {"agree": 0, "disagree": 0, "too_close_to_tell": 1}, "mean_difference": -0.01, "mean_absolute_difference_as_percent_of_the_mean_size": 5.4, "mean_absolute_difference_in_changes_between_members_as_percent_of_their_mean_size": null}, "PBEsol against r²SCAN": {"on_each_member's_sign": {"agree": 2, "disagree": 0}, "on_each_pair's_order": {"agree": 0, "disagree": 0, "too_close_to_tell": 1}, "mean_difference": 0.005, "mean_absolute_difference_as_percent_of_the_mean_size": 2.7, "mean_absolute_difference_in_changes_between_members_as_percent_of_their_mean_size": null}}}]}